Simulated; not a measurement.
{"formula": "B4C", "space_group": "Cm", "property": "a dopant's or impurity's charge states, levels and formation energy", "of": {"defect": "interstitial Cr"}, "series": ["Guests between the atoms in B4C (Cm)", "Cr between the atoms in different crystals"], "results": {"r²SCAN": {"method": {"name": "r²SCAN supercell at one k-point, searched from several starting structures in PBEsol, corrected for its size, and set against HSE06's band edges, with the energies of the states that are stable or nearly so from a larger supercell of 315 atoms", "program": "VASP 6.6.1 for the supercells and the alignment of the band edges, and our DFT code for the host's permittivities, gap in HSE06 and competing phases, with our own scripts for the search, the relaxations and the size correction", "known_error": "As it's run here, against 10 measured levels of interstitials (all in Si or Ge), this method was 0.08 eV off on average, or 7% of the gap (18% at worst), where guessing mid-gap is 27% off. Any that it didn't find in the gap (2) count as at its edge. That passed our mark. The tests of the method as it's run here weren't blind: the calculation, and our rules for which values count, were refined after results on those cases had been seen, though nothing was fitted to them. Formation energies were checked only for 8 interstitial 3d metals in Si, and were 0.43 eV (16%) from measured ones on average, and mostly too low.", "formation_energies": "They are VASP's, all lowered by 0.03 eV, which is our DFT code's difference from it on single points at a charge of 0, each with its own elements. That is because VASP's PAW files here are lighter."}, "values": {"host_band_gap_in_HSE06_eV": 3.8, "stable_charges": [3, 2, 1, 0, -1, -2], "transition_levels": [{"charges": "+3/+2", "above_valence_band_eV": 0.24, "below_conduction_band_eV": 3.56}, {"charges": "+2/+1", "above_valence_band_eV": 1.21, "below_conduction_band_eV": 2.59}, {"charges": "+1/0", "above_valence_band_eV": 1.69, "below_conduction_band_eV": 2.11}, {"charges": "0/-1", "above_valence_band_eV": 2.92, "below_conduction_band_eV": 0.87}, {"charges": "-1/-2", "above_valence_band_eV": 3.28, "below_conduction_band_eV": 0.52}], "formation_energy_with_fermi_level_at_valence_band_top_eV": {"+4": 3.26, "+3": 2.44, "+2": 2.68, "+1": 3.88, "0": 5.58, "-1": 8.5, "-2": 11.78, "-3": 15.66, "-4": 20.14}, "formation_energy_with_fermi_level_in_mid_gap_eV": 5.58, "growth_for_these_energies": {"favours_the_defect": "most", "chemical_potentials_from_elements_at_0_K_eV": {"Cr": -0.74}, "in_equilibrium_with": ["elemental C", "solid CrB₂ from the Materials Project"]}, "unpaired_electrons": {"+3": 3, "+2": 4, "+1": null, "0": 0, "-1": null, "-2": 0}, "capture_of_a_carrier": {"charge_before": 1, "captures": "electron", "zero_phonon_line_eV": 2.11, "relaxation_energy_eV": 0.17, "mean_phonon_energy_meV": 83, "huang_rhys_factor": 2.0, "classical_barrier_to_nonradiative_capture_eV": 5.67, "emission_peak_if_radiative_eV": 1.94, "emission_width_at_300_K_eV": 0.29}}, "bader_charges": {"method": "Bader's partition of r²SCAN's density in our DFT code, on VASP's structures and spins, in units of e. They are usually much smaller than formal charges.", "by_the_cell's_charge": {"+3": {"guest": 1.21, "nearest_neighbours": [{"element": "B", "count": 9, "mean_charge": 0.34, "in_the_perfect_crystal": 0.6}, {"element": "C", "count": 2, "mean_charge": -2.54, "in_the_perfect_crystal": -2.64}]}, "+2": {"guest": 1.12, "nearest_neighbours": [{"element": "B", "count": 9, "mean_charge": 0.37, "in_the_perfect_crystal": 0.6}, {"element": "C", "count": 2, "mean_charge": -2.57, "in_the_perfect_crystal": -2.64}]}, "+1": {"guest": 1.0, "nearest_neighbours": [{"element": "B", "count": 6, "mean_charge": 0.34, "in_the_perfect_crystal": 0.68}, {"element": "C", "count": 2, "mean_charge": -2.31, "in_the_perfect_crystal": -2.35}]}, "0": {"guest": 0.86, "nearest_neighbours": [{"element": "B", "count": 7, "mean_charge": 0.41, "in_the_perfect_crystal": 0.69}, {"element": "C", "count": 3, "mean_charge": -2.38, "in_the_perfect_crystal": -2.45}]}, "−1": {"guest": 0.79, "nearest_neighbours": [{"element": "B", "count": 8, "mean_charge": 0.48, "in_the_perfect_crystal": 0.71}, {"element": "C", "count": 3, "mean_charge": -2.41, "in_the_perfect_crystal": -2.45}]}, "−2": {"guest": 0.75, "nearest_neighbours": [{"element": "B", "count": 10, "mean_charge": 0.4, "in_the_perfect_crystal": 0.63}, {"element": "C", "count": 2, "mean_charge": -2.57, "in_the_perfect_crystal": -2.64}]}}}, "second_code": {"method": "Our DFT code repeated the stable states in r²SCAN as single points on VASP's structures and spins, with its own PAW files and its own energies of the elements. It then searched each for a lower electronic state, with the spin free and the atoms held. The structures, the band edges, any change in a larger supercell and any hydrogen-like estimate are taken from the first calculation, so those aren't checked.", "levels_above_valence_band": {"(+3/+2)": {"VASP_eV": 0.24, "dft_eV": 0.27, "difference_as_percent_of_the_gap": 0.8}, "(+2/+1)": {"VASP_eV": 1.21, "dft_eV": 1.2, "difference_as_percent_of_the_gap": 0.0}, "(+1/0)": {"VASP_eV": 1.69, "dft_eV": 1.7, "difference_as_percent_of_the_gap": 0.3}, "(0/−1)": {"VASP_eV": 2.92, "dft_eV": 2.9, "difference_as_percent_of_the_gap": -0.8}, "(−1/−2)": {"VASP_eV": 3.28, "dft_eV": 3.23, "difference_as_percent_of_the_gap": -1.2}}, "formation_energy_from_the_elements_in_mid_gap": {"VASP_eV": 4.86, "dft_eV": 4.83, "difference_as_percent": -0.6}, "search_by_charge": {"+3": "It found no state more than 0.05 eV lower.", "+2": "It found no state more than 0.05 eV lower.", "+1": "It found no state more than 0.05 eV lower.", "0": "It found no state more than 0.05 eV lower.", "−1": "It found no state more than 0.05 eV lower.", "−2": "It found no state more than 0.05 eV lower."}}, "g0w0": {"method": "Our DFT code ran G₀W₀ from r²SCAN, without spin–orbit coupling, on the host's own cell, with a k-mesh of 4×4×4, and on the defect's closed shells, with the supercell's 120 sites and one k-point. A closed shell's quasiparticle gives the level with the atoms held, and our own code corrects that for the cell's size, taking its charge as a point. VASP's energy of the relaxation that follows is added where an electron leaves, and subtracted where one arrives. A level that takes several electrons at once is the mean of its steps. These levels weren't converged in the cell's size or checked against measurements, and a d or f level can depend strongly on the functional from which G₀W₀ starts.", "host's_gap_eV": 4.06, "levels": {"(+1/0)": {"r²SCAN's_level_as_percent_of_HSE06's_gap": 44, "G₀W₀'s_level_above_its_valence_band_eV": 1.66, "as_percent_of_its_gap": 41, "steps": [{"from_charge": 0, "to_charge": 1, "G₀W₀'s_level_with_the_atoms_held_eV": 1.44, "r²SCAN's_relaxation_energy_eV": 0.16, "change_in_a_larger_supercell_eV": 0.05}]}, "(0/−1)": {"r²SCAN's_level_as_percent_of_HSE06's_gap": 77, "G₀W₀'s_level_above_its_valence_band_eV": 3.02, "as_percent_of_its_gap": 74, "steps": [{"from_charge": 0, "to_charge": -1, "G₀W₀'s_level_with_the_atoms_held_eV": 3.22, "r²SCAN's_relaxation_energy_eV": 0.21, "change_in_a_larger_supercell_eV": 0.02}]}, "(−1/−2)": {"r²SCAN's_level_as_percent_of_HSE06's_gap": 86, "G₀W₀'s_level_above_its_valence_band_eV": 3.34, "as_percent_of_its_gap": 82, "steps": [{"from_charge": -2, "to_charge": -1, "G₀W₀'s_level_with_the_atoms_held_eV": 2.72, "r²SCAN's_relaxation_energy_eV": 0.66, "change_in_a_larger_supercell_eV": -0.04}]}}}}, "HSE06": {"method": {"name": "HSE06 supercell at one k-point, with the atoms relaxed from where r²SCAN left them after a search in PBEsol, and also from where the other hybrid did, and corrected for its size, with r²SCAN's changes of energy in a larger supercell of 315 atoms", "program": "Our DFT code, after the semilocal runs in VASP 6.6.1, with our own scripts for the search, the relaxations and the size correction", "known_error": "As it's run here, against 9 measured levels of interstitials (all in Si or Ge), this method was 0.13 eV off on average, or 12% of the gap (28% at worst), where guessing mid-gap is 26% off. Any that it didn't find in the gap (2) count as at its edge. That missed our pass mark, since it lacked over a fifth of the levels. It gave no value for 1 more. The tests of the method as it's run here weren't blind: the calculation, and our rules for which values count, were refined after results on those cases had been seen, though nothing was fitted to them."}, "values": {"host_band_gap_eV": 3.81, "stable_charges": [3, 2, 1, 0, -1, -2], "transition_levels": [{"charges": "+3/+2", "above_valence_band_eV": 0.02, "below_conduction_band_eV": 3.79}, {"charges": "+2/+1", "above_valence_band_eV": 1.19, "below_conduction_band_eV": 2.62}, {"charges": "+1/0", "above_valence_band_eV": 1.95, "below_conduction_band_eV": 1.85}, {"charges": "0/-1", "above_valence_band_eV": 2.92, "below_conduction_band_eV": 0.89}, {"charges": "-1/-2", "above_valence_band_eV": 3.28, "below_conduction_band_eV": 0.53}], "capture_of_a_carrier": {"charge_before": 2, "captures": "electron", "zero_phonon_line_eV": 2.62, "relaxation_energy_eV": 0.2, "mean_phonon_energy_meV": 90, "huang_rhys_factor": 2.2, "classical_barrier_to_nonradiative_capture_eV": 7.35, "emission_peak_if_radiative_eV": 2.42, "emission_width_at_300_K_eV": 0.33}}}, "DD-RSH-CAM": {"method": {"name": "DD-RSH-CAM supercell at one k-point, with the atoms relaxed from where r²SCAN left them after a search in PBEsol, and also from where the other hybrid did, and corrected for its size, with r²SCAN's changes of energy in a larger supercell of 315 atoms", "program": "Our DFT code, after the semilocal runs in VASP 6.6.1, with our own scripts for the search, the relaxations and the size correction", "known_error": "As it's run here, against 9 measured levels of interstitials (all in Si or Ge), this method was 0.23 eV off on average, or 20% of the gap (54% at worst), and mostly too high, where guessing mid-gap is 26% off. Any that it didn't find in the gap (2) count as at its edge. That missed our pass mark, since it lacked over a fifth of the levels. It gave no value for 1 more. The tests of the method as it's run here weren't blind: the calculation, and our rules for which values count, were refined after results on those cases had been seen, though nothing was fitted to them."}, "values": {"host_band_gap_eV": 4.02, "stable_charges": [3, 2, 1, -1, -2, -3], "further_charges_may_be_stable": true, "transition_levels": [{"charges": "+3/+2", "above_valence_band_eV": 0.02, "below_conduction_band_eV": 3.99}, {"charges": "+2/+1", "above_valence_band_eV": 1.34, "below_conduction_band_eV": 2.67}, {"charges": "+1/-1", "above_valence_band_eV": 2.73, "below_conduction_band_eV": 1.28}, {"charges": "-1/-2", "above_valence_band_eV": 3.85, "below_conduction_band_eV": 0.17}, {"charges": "-2/-3", "above_valence_band_eV": 3.93, "below_conduction_band_eV": 0.09}], "capture_of_a_carrier": {"charge_before": 2, "captures": "electron", "zero_phonon_line_eV": 2.67, "relaxation_energy_eV": 0.19, "mean_phonon_energy_meV": 88, "huang_rhys_factor": 2.1, "classical_barrier_to_nonradiative_capture_eV": 8.16, "emission_peak_if_radiative_eV": 2.48, "emission_width_at_300_K_eV": 0.31}}}}, "agreement": "The functionals r²SCAN, HSE06 and DD-RSH-CAM agree that this defect can turn positive (a donor level) or negative (an acceptor level), but not on its charges: in r²SCAN and HSE06 it is stable at a charge of +3, +2, +1, 0, −1 and −2; in DD-RSH-CAM at +3, +2, +1, −1, −2 and −3. A level counts here however deep it is, and needn't dope the crystal. Further charges may be stable in DD-RSH-CAM. Of the levels that can be compared, (−1/−2) differs most: r²SCAN, HSE06 and DD-RSH-CAM put it 86%, 86% and 96% of the way up their gaps, and differ by 10% of the gap. These results aren't independent: the hybrids start from r²SCAN's structures and spins, or from each other's, and try no other charge, and r²SCAN takes HSE06's band edges. At a charge of +1 their spins differ, with a net moment of 1 μB in r²SCAN, 5 μB in HSE06 and 5 μB in DD-RSH-CAM. At a charge of −1 their spins differ, with a net moment of 1 μB in r²SCAN, 1 μB in HSE06 and 3 μB in DD-RSH-CAM.", "formation_energy_from_the_elements_in_mid_gap": {"about": "The guest comes from its element at 0 K, and any atom that it replaces returns to its own, so no compound limits their chemical potentials. The Fermi level is in the middle of HSE06's gap, and each method has its own lowest charge there. The elements have r²SCAN's structures and magnetic orders in each method, but for weak moments and moves worth under 0.05 eV, and any change that r²SCAN found in a larger supercell is added in each. Unless it's noted otherwise, the r²SCAN and rev-vdW-DF2 values are VASP's, shifted by our DFT code's difference from it on single points in r²SCAN. The HSE06 value comes from the same code and supercells as its levels, with no dispersion forces. The rev-vdW-DF2 value comes from single points in VASP on r²SCAN's structures and spins, at each charge within 0.5 eV of the lowest in r²SCAN. HSE06's and rev-vdW-DF2's formation energies haven't been checked against measurements. The charge in mid-gap is 0 in r²SCAN, +1 in HSE06, 0 in rev-vdW-DF2. HSE06's value rests on elemental Cr, and a hybrid is poorly suited to a magnetic metal.", "r²SCAN": {"program": "VASP, shifted towards our DFT code", "charge": 0, "energy_eV": 4.83}, "HSE06": {"program": "our DFT code", "charge": 1, "energy_eV": 4.98, "by_charge_with_fermi_level_at_valence_band_top_eV": {"+3": 1.86, "+2": 1.89, "+1": 3.07, "0": 5.03, "−1": 7.95, "−2": 11.23}}, "rev-vdW-DF2": {"program": "VASP, shifted towards our DFT code", "charge": 0, "energy_eV": 4.33}, "agreement": {"on_the_sign": "they agree", "spread_eV": 0.65, "spread_as_percent_of_the_mean_size": 14}}, "explaining_quantities": {"about": "These are for the first supercell, and the charges that came out stable, except those whose energy is only an estimate. Each functional relaxes from the last one's structure, and stops once it's predicted to gain under 8 meV more (16 in r²SCAN, after its first step), so distances may be a few hundredths of an Å off its own minimum, or still the last one's. One k-point can split bonds that should be equal, by as much as 6% for a soft centre in a narrow gap, and so a splitting of that size doesn't show a real distortion. A guest's move off its site may be false too. Orbitals are Kohn–Sham ones at the supercell's one k-point, which misses the band edges, and count from that functional's own valence-band top with no correction for the cell's charge, so they aren't transition levels. The nearest atoms needn't all be bonded.", "host_band_edges_on_r²SCAN's_structure_with_the_mean_potentials_aligned": {"r²SCAN": {"valence_band_top_eV": 0.0, "conduction_band_bottom_eV": 3.24}, "HSE06": {"valence_band_top_eV": -0.43, "conduction_band_bottom_eV": 3.37}}, "host_static_permittivity_in_r²SCAN_principal_values": [7.3, 8.0, 8.2], "r²SCAN": {"moments_and_shares": "within VASP's atomic spheres", "by_charge": {"+3": {"nearest_atoms_Å": {"C": [2.03, 2.12], "B": [2.04, 2.05, 2.06, 2.06, 2.11, 2.12, 2.14, 2.14, 2.38]}, "largest_move_of_a_host_atom_Å": 0.21, "the_cell's_moment_μB": 3, "moment_on_the_guest_μB": 2.23, "highest_filled_orbital": {"eV": -0.04, "percent_on_the_guest": 54}, "lowest_empty_orbital": {"eV": 0.99, "percent_on_the_guest": 48}}, "+2": {"nearest_atoms_Å": {"C": [2.03, 2.11], "B": [2.07, 2.07, 2.07, 2.07, 2.11, 2.11, 2.13, 2.13, 2.35]}, "largest_move_of_a_host_atom_Å": 0.17, "the_cell's_moment_μB": 4, "moment_on_the_guest_μB": 2.63, "highest_filled_orbital": {"eV": 0.75, "percent_on_the_guest": 46}, "lowest_empty_orbital": {"eV": 1.46, "percent_on_the_guest": 53}}, "+1": {"is_settled": false, "nearest_atoms_Å": {"B": [1.86, 2.08, 2.09, 2.13, 2.21, 2.26, 2.28, 2.29, 2.32], "C": [1.92, 2.2, 2.29]}, "largest_move_of_a_host_atom_Å": 0.37, "the_cell's_moment_μB": 1, "moment_on_the_guest_μB": 0.86, "highest_filled_orbital": {"eV": 0.59, "percent_on_the_guest": 49}, "lowest_empty_orbital": {"eV": 1.68, "percent_on_the_guest": 65}}, "0": {"nearest_atoms_Å": {"B": [1.86, 1.99, 2.08, 2.12, 2.19, 2.22, 2.25, 2.28, 2.32], "C": [1.92, 2.21, 2.26]}, "largest_move_of_a_host_atom_Å": 0.36, "the_cell's_moment_μB": 0, "highest_filled_orbital": {"eV": 1.2, "percent_on_the_guest": 66}, "lowest_empty_orbital": {"eV": 2.47, "percent_on_the_guest": 54}}, "-1": {"is_settled": false, "nearest_atoms_Å": {"B": [1.91, 1.92, 2.09, 2.11, 2.17, 2.18, 2.23, 2.23, 2.35], "C": [1.96, 2.2, 2.25]}, "largest_move_of_a_host_atom_Å": 0.37, "the_cell's_moment_μB": 1, "moment_on_the_guest_μB": 0.63, "highest_filled_orbital": {"eV": 2.11, "percent_on_the_guest": 56}, "lowest_empty_orbital": {"eV": 2.8, "percent_on_the_guest": 55}}, "-2": {"nearest_atoms_Å": {"B": [1.91, 2.0, 2.0, 2.08, 2.08, 2.15, 2.21, 2.22, 2.23, 2.23], "C": [2.14, 2.26]}, "largest_move_of_a_host_atom_Å": 0.52, "the_cell's_moment_μB": 0, "highest_filled_orbital": {"eV": 1.58, "percent_on_the_guest": 45}, "lowest_empty_orbital": {"eV": 2.72, "percent_on_the_guest": 55}}}}, "HSE06": {"moments_and_shares": "Hirshfeld's and Voronoi's, in our DFT code", "by_charge": {"+3": {"nearest_atoms_Å": {"C": [2.02, 2.1], "B": [2.04, 2.05, 2.07, 2.07, 2.11, 2.11, 2.13, 2.13, 2.4]}, "largest_move_of_a_host_atom_Å": 0.23, "the_cell's_moment_μB": 3, "moment_on_the_guest_μB": 2.36, "highest_filled_orbital": {"eV": -0.42, "percent_on_the_guest": 15}, "lowest_empty_orbital": {"eV": 1.6, "percent_on_the_guest": 35}}, "+2": {"nearest_atoms_Å": {"C": [2.03, 2.11], "B": [2.07, 2.07, 2.07, 2.08, 2.11, 2.12, 2.14, 2.14, 2.37]}, "largest_move_of_a_host_atom_Å": 0.19, "the_cell's_moment_μB": 4, "moment_on_the_guest_μB": 2.8, "highest_filled_orbital": {"eV": 0.57, "percent_on_the_guest": 32}, "lowest_empty_orbital": {"eV": 2.31, "percent_on_the_guest": 40}}, "+1": {"nearest_atoms_Å": {"B": [2.05, 2.06, 2.07, 2.07, 2.13, 2.14, 2.14, 2.14, 2.27], "C": [2.06, 2.19]}, "largest_move_of_a_host_atom_Å": 0.17, "the_cell's_moment_μB": 5, "moment_on_the_guest_μB": 3.19, "highest_filled_orbital": {"eV": 1.26, "percent_on_the_guest": 39}, "lowest_empty_orbital": {"eV": 3.23, "percent_on_the_guest": 23}}, "0": {"nearest_atoms_Å": {"B": [1.86, 1.98, 2.08, 2.13, 2.2, 2.23, 2.26, 2.28], "C": [1.91, 2.21, 2.25]}, "largest_move_of_a_host_atom_Å": 0.36, "the_cell's_moment_μB": 0, "highest_filled_orbital": {"eV": 0.95, "percent_on_the_guest": 52}, "lowest_empty_orbital": {"eV": 3.35, "percent_on_the_guest": 32}}, "-1": {"nearest_atoms_Å": {"B": [1.89, 1.91, 2.1, 2.11, 2.17, 2.18, 2.23, 2.24, 2.36], "C": [1.95, 2.19, 2.26]}, "largest_move_of_a_host_atom_Å": 0.37, "the_cell's_moment_μB": 1, "moment_on_the_guest_μB": 0.71, "highest_filled_orbital": {"eV": 1.96, "percent_on_the_guest": 41}, "lowest_empty_orbital": {"eV": 3.73, "percent_on_the_guest": 28}}, "-2": {"nearest_atoms_Å": {"B": [1.9, 2.01, 2.01, 2.08, 2.08, 2.17, 2.21, 2.21, 2.22, 2.22], "C": [2.14, 2.25]}, "largest_move_of_a_host_atom_Å": 0.53, "the_cell's_moment_μB": 0, "highest_filled_orbital": {"eV": 1.58, "percent_on_the_guest": 30}, "lowest_empty_orbital": {"eV": 3.6, "percent_on_the_guest": 29}}}}, "DD-RSH-CAM": {"moments_and_shares": "Hirshfeld's and Voronoi's, in our DFT code", "by_charge": {"+3": {"nearest_atoms_Å": {"C": [2.02, 2.11], "B": [2.05, 2.06, 2.07, 2.07, 2.11, 2.12, 2.14, 2.14, 2.41]}, "largest_move_of_a_host_atom_Å": 0.24, "the_cell's_moment_μB": 3, "moment_on_the_guest_μB": 2.5, "highest_filled_orbital": {"eV": -0.52, "percent_on_the_guest": 3}, "lowest_empty_orbital": {"eV": 1.92, "percent_on_the_guest": 34}}, "+2": {"nearest_atoms_Å": {"C": [2.04, 2.14], "B": [2.07, 2.07, 2.07, 2.08, 2.13, 2.13, 2.15, 2.15, 2.4]}, "largest_move_of_a_host_atom_Å": 0.22, "the_cell's_moment_μB": 4, "moment_on_the_guest_μB": 2.96, "highest_filled_orbital": {"eV": 0.29, "percent_on_the_guest": 28}, "lowest_empty_orbital": {"eV": 2.81, "percent_on_the_guest": 37}}, "+1": {"nearest_atoms_Å": {"B": [2.05, 2.05, 2.07, 2.08, 2.14, 2.14, 2.15, 2.15, 2.3], "C": [2.07, 2.21]}, "largest_move_of_a_host_atom_Å": 0.17, "the_cell's_moment_μB": 5, "moment_on_the_guest_μB": 3.35, "highest_filled_orbital": {"eV": 1.04, "percent_on_the_guest": 35}, "lowest_empty_orbital": {"eV": 3.66, "percent_on_the_guest": 15}}, "-1": {"nearest_atoms_Å": {"B": [1.96, 2.02, 2.11, 2.13, 2.15, 2.22, 2.22, 2.29, 2.3], "C": [1.98, 2.17, 2.37]}, "largest_move_of_a_host_atom_Å": 0.39, "the_cell's_moment_μB": 3, "moment_on_the_guest_μB": 2.49, "highest_filled_orbital": {"eV": 1.91, "percent_on_the_guest": 27}, "lowest_empty_orbital": {"eV": 3.81, "percent_on_the_guest": 13}}, "-2": {"nearest_atoms_Å": {"B": [1.91, 2.01, 2.02, 2.08, 2.08, 2.17, 2.21, 2.21, 2.22, 2.22], "C": [2.13, 2.25]}, "largest_move_of_a_host_atom_Å": 0.53, "the_cell's_moment_μB": 0, "highest_filled_orbital": {"eV": 1.49, "percent_on_the_guest": 25}, "lowest_empty_orbital": {"eV": 3.96, "percent_on_the_guest": 18}}, "-3": {"nearest_atoms_Å": {"B": [1.94, 2.04, 2.04, 2.05, 2.05, 2.18, 2.18, 2.18, 2.23, 2.23], "C": [2.08, 2.39]}, "largest_move_of_a_host_atom_Å": 0.57, "the_cell's_moment_μB": 1, "moment_on_the_guest_μB": 1.3, "highest_filled_orbital": {"eV": 2.23, "percent_on_the_guest": 31}, "lowest_empty_orbital": {"eV": 4.13, "percent_on_the_guest": 3}}}}}, "structure": {"host": {"relaxed_in": "r²SCAN", "relaxed_by": "our DFT code", "cell": {"a": 8.752, "b": 5.594, "c": 5.045, "beta": 118.81}, "sites": [["B", "2a", 0, 0, 0], ["B", "2a", 0.1853, 0, 0.6569], ["B", "2a", 0.3835, 0, 0.6313], ["B", "2a", 0.694, 0, 0.8085], ["B", "4b", 0.0249, 0.1624, 0.324], ["B", "4b", 0.1327, 0.2567, 0.1186], ["B", "4b", 0.251, 0.2543, 0.5142], ["B", "4b", 0.3567, 0.1609, 0.3041], ["C", "2a", 0.1965, 0, 0.9944], ["C", "2a", 0.5729, 0, 0.9234], ["C", "2a", 0.8176, 0, 0.701]], "starting_structure": "a calculated one from the Alexandria database"}, "defect_in_r²SCAN": {"supercell_vectors_Å": [[-4.862, 0.0, 8.841], [-8.752, -5.594, 0.0], [8.752, -5.594, 0.0]], "the_16_nearest_atoms_from_the_guest_by_charge_Å": {"+3": [["C", -0.99, 0.01, 1.77], ["B", 0.28, -2.02, -0.01], ["B", 0.28, 2.03, 0.0], ["B", 1.83, 0.93, 0.12], ["B", 1.83, -0.92, 0.12], ["B", -1.31, 1.42, -0.86], ["B", -1.32, -1.41, -0.86], ["C", -1.25, 0.0, -1.7], ["B", -1.24, -1.43, 0.98], ["B", -1.24, 1.44, 0.99], ["B", 0.07, 0.0, -2.38], ["B", 2.35, 0.0, -1.35], ["B", 2.36, 0.0, 1.62], ["C", 1.46, 0.0, -2.65], ["B", -0.14, 0.0, 3.12], ["C", -0.39, -2.83, -1.37]], "+2": [["C", -1.01, 0.0, 1.77], ["B", 1.81, -1.0, 0.1], ["B", 0.32, -2.04, -0.01], ["B", 0.33, 2.04, 0.0], ["B", 1.81, 1.0, 0.1], ["B", -1.3, 1.43, -0.86], ["B", -1.3, -1.43, -0.86], ["C", -1.26, 0.0, -1.7], ["B", -1.23, -1.44, 0.98], ["B", -1.23, 1.45, 0.98], ["B", 0.07, 0.0, -2.35], ["B", 2.31, 0.0, -1.35], ["B", 2.33, 0.0, 1.59], ["C", 1.45, 0.0, -2.67], ["B", -0.15, 0.0, 3.11], ["C", -0.39, -2.84, -1.38]], "+1, not settled": [["B", -0.75, -0.17, 1.69], ["C", -1.56, 1.1, -0.24], ["B", 0.74, -1.1, 1.6], ["B", -1.02, -1.69, -0.7], ["B", -0.84, 1.04, -1.66], ["C", 1.99, 0.88, -0.31], ["B", 1.09, 0.94, -1.69], ["B", 0.2, -0.52, -2.19], ["B", 2.14, -0.51, 0.59], ["B", -0.75, 1.72, 1.31], ["C", 0.32, -1.87, -1.28], ["B", 1.25, -1.95, 0.04], ["B", -2.21, -0.56, 0.52], ["C", -2.4, -1.93, -0.32], ["B", 2.1, 2.27, 0.54], ["B", 0.64, 2.77, 1.44]], "0": [["B", -0.74, -0.13, 1.71], ["C", -1.54, 1.12, -0.22], ["B", -1.01, -1.61, -0.62], ["B", 0.71, -1.08, 1.63], ["B", -0.84, 1.06, -1.63], ["B", 1.07, 0.97, -1.65], ["C", 1.99, 0.91, -0.29], ["B", 0.2, -0.5, -2.16], ["B", 2.11, -0.47, 0.62], ["C", 0.32, -1.85, -1.27], ["B", 1.23, -1.92, 0.06], ["B", -0.76, 1.74, 1.34], ["B", -2.21, -0.53, 0.55], ["C", -2.4, -1.9, -0.29], ["B", 2.1, 2.29, 0.56], ["B", 0.64, 2.8, 1.46]], "-1, not settled": [["B", -0.73, -0.08, 1.76], ["B", -1.02, -1.52, -0.55], ["C", -1.54, 1.2, -0.17], ["B", 0.69, -1.02, 1.69], ["B", -0.84, 1.12, -1.58], ["B", 1.08, 1.02, -1.59], ["B", 0.21, -0.46, -2.12], ["C", 0.3, -1.81, -1.22], ["B", 1.22, -1.86, 0.1], ["B", 2.09, -0.4, 0.65], ["C", 2.01, 0.99, -0.25], ["B", -2.21, -0.49, 0.62], ["B", -0.75, 1.77, 1.38], ["C", -2.41, -1.86, -0.23], ["B", 2.1, 2.35, 0.61], ["B", -1.31, 0.09, -2.97]], "-2": [["B", 0.03, 0.0, -1.91], ["B", 1.51, 1.29, 0.22], ["B", 1.51, -1.3, 0.23], ["B", 0.02, 2.08, -0.01], ["B", 0.02, -2.08, -0.01], ["C", -1.26, 0.0, 1.74], ["B", 1.73, 0.0, -1.28], ["B", -1.44, 1.41, 0.91], ["B", -1.44, -1.42, 0.91], ["B", -1.53, 1.37, -0.86], ["B", -1.53, -1.38, -0.86], ["C", -1.49, 0.0, -1.7], ["B", 1.96, 0.0, 1.5], ["C", 1.21, 0.0, -2.78], ["B", -0.4, 0.0, 3.07], ["C", -0.65, -2.85, -1.41]]}}}, "notes": {"on all the methods": ["Charges from +6 to −4 were calculated, in a supercell of 120 atoms whose images lie 10.1 Å apart. There, at one mean-value k-point, away from Γ, VASP relaxed 207 defect structures with PBEsol, and then, with r²SCAN, the best at each charge that the defect held. A relaxation stops, often at its first step in the second functional, once it is predicted to gain under 4 meV more in the first or 8 meV in the second (16 after its first step), and that gain is counted. One that runs out of steps may have up to 50 meV left. The size correction (after Kumagai and Oba) uses a static permittivity of 7.3 to 8.2 by axis. Of the structures in PBEsol, 84 began from random places, at charges of +3, +2, +1, 0, −1, −2 and −3, and one of these came to no usable end. Where PBEsol left other forms near the best there, the lowest few were relaxed in r²SCAN too. Last, 15 in PBEsol began from the best structure of a nearby charge. That stage found no clearly lower state that is counted. Since the first supercell's size can decide between close structures, one more of them, at a charge of +3, was relaxed in r²SCAN in a larger one too. So were two that came of relaxing a winner's structure at a nearby charge in the first supercell, at charges of +4 and +1. For the charge +3 such a structure lies 0.16 eV (4% of HSE06's gap) below the earlier choice there, and about level with it in the first supercell. It takes that one's place in both cells. A structure that was replaced didn't go on to the hybrids, in which it could be the lower.", "Only its likeliest places and some random ones were calculated, so a lower one may have been missed.", "A guest that takes a host atom's site, and leaves that atom between the others, can count as this defect too, but the search often misses such forms. The values aren't compared with those of the two as separate defects, which may cost less.", "Only the nearest neighbours are listed, so longer bonds may be left out.", "Every value leaves out spin–orbit coupling, which in r²SCAN hardly changes the host's gap.", "The host was relaxed with its symmetry kept. On a coarser k-mesh that both codes took, VASP's gap with the supercell's PAW files differs from our DFT code's in HSE06 by −0.003 eV (−0.1%), and in DD-RSH-CAM by −0.001 eV (+0.0%).", "DD-RSH-CAM's share of exact exchange comes from the electronic permittivity in r²SCAN, and wasn't made self-consistent. Fitted to the screening in the random-phase approximation on r²SCAN's bands, its inverse range is 1.51 Å⁻¹.", "The search can still miss a lower structure. In 91 settled defects of a random sample, twelve further random starting structures at each charge that they held lowered the least energy at some Fermi level by over 0.1 eV in 11, in r²SCAN's first supercell. The median of those falls was 0.4 eV (17% of the gap), and the largest 1.9 eV. Counting unstable charges too, 27 of 424 states fell by over 0.1 eV. This record's values include no such further random structures.", "To scale any error here, 0.1 eV is 2.6% of this crystal's gap in HSE06. The tests and other runs of ours that the methods' notes cite mostly used earlier builds of the programs."], "on r²SCAN": ["Aligned by the mean electrostatic potential, HSE06's valence-band top lies 0.43 eV below r²SCAN's, and its conduction-band bottom 0.13 eV above r²SCAN's, whose gap is 3.24 eV with the supercell's settings. Unless it is said below, a deep level stays put while those edges move, so its depth changes by that edge's shift.", "With r²SCAN, VASP also relaxed the states that are stable or nearly so in a larger supercell, of 315 atoms whose images lie 13.3 Å apart, and corrected them likewise. That changed their energies by −0.08 eV at +3, −0.05 eV at +2, −0.01 eV at +1, +0.04 eV at 0, +0.06 eV at −1, +0.02 eV at −2 and −0.03 eV at −3. The results include those changes, while the structures and the relaxation that follows a capture are the first cell's. Any other charge takes the change of the nearest one that was repeated, or of that one's earlier structure where the larger cell chose another. Counting from the valence-band top, and with the structures that the larger cell chose, the first cell alone gave (+3/+2) at 0.21 eV; (+2/+1) at 1.16 eV; (+1/0) at 1.64 eV; (0/−1) at 2.91 eV; (−1/−2) at 3.31 eV.", "At a charge of +3, with three unpaired electrons and 82% of the atoms' spin on one Cr, it has 2 C at 2.03 to 2.12 Å and 9 B at 2.04 to 2.38 Å. At a charge of +2, with four unpaired electrons and 78% of the atoms' spin on one Cr, it has 2 C at 2.03 to 2.11 Å and 9 B at 2.07 to 2.35 Å. At a charge of +1, with one unpaired electron and 76% of the atoms' spin on one Cr, it has 6 B at 1.86 to 2.26 Å and 2 C at 1.92 to 2.20 Å. At a charge of 0, it has 7 B at 1.86 to 2.25 Å and 3 C at 1.92 to 2.26 Å. At a charge of −1, with one unpaired electron and 71% of the atoms' spin on one Cr, it has 8 B at 1.91 to 2.23 Å and 3 C at 1.96 to 2.25 Å.", "At a charge of −4 it or the atoms near it can rearrange, but the best such structure that was found misses being stable by 0.77 eV where it comes nearest: it has 8 B at 1.90 to 2.27 Å and 3 C at 2.07 to 2.28 Å, and one C atom has moved 0.8 Å off its site.", "From its element at 0 K, whatever else that would form, it costs 0.74 eV less.", "At a charge of +1 the defect can capture an electron from the conduction-band bottom, which frees 2.11 eV. The atoms then move, by 0.5 amu^½ Å in mass-weighted distance, and give 0.17 eV to phonons, so the emission peaks at 1.94 eV. Of that relaxation, 0.04 eV is the correction for the cell's size, mostly for the ions' polarisation beyond it. The motion and its forces are only those within the cell. By the forces that set off that motion, the phonons' mean energy is 83 meV, and so the Huang–Rhys factor is 2.0. That makes the band 0.28 eV wide at half its height in the cold, and 0.29 eV at 300 K. The two states' parabolas cross 5.7 eV up, which is the classical barrier to capture without light. Any error in HSE06's gap passes into these energies. Stiff modes rule the phonons' mean energy, so the Huang–Rhys factor is a lower bound. This isn't the light of a transition within Cr's own d or f shells, which wasn't calculated. In our tests of an earlier version of this method in GaN, emission peaks were 0.15 to 0.9 eV too low, or 4 to 26% of its gap.", "Where Cr has a partly filled d or f shell, its levels are less sure, since r²SCAN misplaces such a shell. The spin isn't settled, since in the first supercell, with five unpaired electrons the charge of +1 lies only about 0.03 eV higher than with one; and with three unpaired electrons the charge of −1 lies only about 0.14 eV higher than with one. That near the valence-band top, and at so high a charge, (+3/+2) may not lie in the gap at all, given the error of the correction for the cell's size.", "With the Fermi level at the valence-band top, the formation energy is 7.26 eV at a charge of +6 and 4.95 eV at +5. By these runs those charges are never stable, and in a larger cell the defect may not keep them.", "At a charge of +4, where it isn't stable, the last carriers may be the band's own, which only so small a cell holds near the defect. The size correction reaches 4.7 eV in the first supercell, so the energy at a charge of +4, +3, +2 and −4 is less sure. The level (+3/+2) lies inside r²SCAN's own valence band, and would leave the gap if it moved with that edge to HSE06's. Its structure at a charge of −2 isn't described here, and may differ by bonds that are broken or made. HSE06 often makes so wide a gap too narrow, by a few tenths of an eV or, in the widest, by over 2 eV, so levels may lie further from one edge or both than is given, and one just inside the true gap may be missed. The edges' error also passes into the formation energies of charged states, and of those with a shallow or localised carrier.", "The chemical potentials rest on energies at 0 K in r²SCAN, by our DFT code, of the elements, the host and any competing phases, each relaxed within its symmetry and searched for lower magnetic states in small cells. Those phases were picked from lists of known and predicted crystals by earlier calculations and learned potentials' estimates, so one may have been missed. Unmeasured cells that seem to be only the host with a little of the guest weren't counted."], "on HSE06": ["Our DFT code then relaxed the perfect cell and 21 of the defect's structures in HSE06, on the same lattice. The perfect cell's atoms hardly moved. The valence-band top and the gap of 3.81 eV are HSE06's by our DFT code for the crystal's own cell, whose atoms were relaxed likewise, but on a k-mesh and with its symmetry kept. That widened the gap by 0.01 eV.", "At each structure's end our DFT code searched for a lower electronic state, with the net spin free. The atoms were held in that search, so it can miss a state that is lower only once they have moved. At a charge of +6 it found a state 0.37 eV lower, with a net moment of 0.0 μB, which isn't counted, since a carrier is in a band or a wide orbital there, which gains too much by exchange with itself in so small a cell.", "At a charge of −1 the defect was also relaxed from the structure and spin that it has in DD-RSH-CAM, which gave no clearly lower state that it holds tightly.", "With r²SCAN, VASP also relaxed the states that are stable or nearly so in a larger supercell, of 315 atoms whose images lie 13.3 Å apart, and corrected them likewise. That changed their energies by −0.08 eV at +3, −0.05 eV at +2, −0.01 eV at +1, +0.04 eV at 0, +0.06 eV at −1, +0.02 eV at −2 and −0.03 eV at −3. HSE06 wasn't run in that cell, and its energies at those charges are given the same changes. Any other charge takes the change of the nearest one that was repeated, or of that one's earlier structure where the larger cell chose another.", "As the Fermi level rises through the gap, the defect's charge goes from +3 to +2, then +1, then 0, then −1, then −2. (+3/+2) lies 0.02 eV above the valence-band top and 3.79 eV below the conduction-band bottom. (+2/+1) lies 1.19 eV above the valence-band top and 2.62 eV below the conduction-band bottom. (+1/0) lies 1.95 eV above the valence-band top and 1.85 eV below the conduction-band bottom. (0/−1) lies 2.92 eV above the valence-band top and 0.89 eV below the conduction-band bottom. (−1/−2) lies 3.28 eV above the valence-band top and 0.53 eV below the conduction-band bottom.", "Counting from the valence-band top, the study from r²SCAN's energies, in HSE06's gap of 3.80 eV on r²SCAN's structure, has (+3/+2) at 0.24 eV; (+2/+1) at 1.21 eV; (+1/0) at 1.69 eV; (0/−1) at 2.93 eV; (−1/−2) at 3.28 eV.", "At a charge of +3, with three unpaired electrons and 78% of the atoms' spin on one Cr, it has 2 C at 2.02 to 2.10 Å and 9 B at 2.04 to 2.40 Å. At a charge of +2, with four unpaired electrons and 70% of the atoms' spin on one Cr, it has 2 C at 2.03 to 2.11 Å and 9 B at 2.07 to 2.37 Å. At a charge of +1, with five unpaired electrons and 64% of the atoms' spin on one Cr, it has 9 B at 2.05 to 2.27 Å and 2 C at 2.06 to 2.19 Å. At a charge of 0, it has 7 B at 1.86 to 2.26 Å and 3 C at 1.91 to 2.25 Å. At a charge of −1, with one unpaired electron and 70% of the atoms' spin on one Cr, it has 8 B at 1.89 to 2.24 Å and 3 C at 1.95 to 2.26 Å.", "At a charge of −4 it can rearrange, but the best such structure that was found misses being stable by 0.53 eV where it comes nearest: it has 8 B at 1.90 to 2.27 Å and 3 C at 2.06 to 2.27 Å, and one C atom has moved 0.8 Å off its site.", "The defect's own relaxation in HSE06 gained 0.03 eV at +6, 0.02 eV at +5, 0.02 eV at +4, 0.01 eV at +3, 0.01 eV at +2, 0.01 eV at +1, 0.01 eV at 0, 0.01 eV at −1, 0.01 eV at −2, 0.02 eV at −3 and 0.03 eV at −4.", "At a charge of +2 the defect can capture an electron from the conduction-band bottom, which frees 2.62 eV. The atoms then move, by 0.8 amu^½ Å in mass-weighted distance, and give 0.20 eV to phonons, so the emission peaks at 2.42 eV. Of that relaxation, 0.03 eV is the correction for the cell's size, mostly for the ions' polarisation beyond it. The motion and its forces are only those within the cell. By the forces that set off that motion, the phonons' mean energy is 90 meV, and so the Huang–Rhys factor is 2.2. That makes the band 0.32 eV wide at half its height in the cold, and 0.33 eV at 300 K. The two states' parabolas cross 7.4 eV up, which is the classical barrier to capture without light. Any error in HSE06's gap passes into these energies. Stiff modes rule the phonons' mean energy, so the Huang–Rhys factor is a lower bound. This isn't the light of a transition within Cr's own d or f shells, which wasn't calculated. This hybrid's light, as it's calculated here, wasn't checked against measurement.", "Where Cr has a partly filled d or f shell, its levels are less sure, since its starting structures and spins come from semilocal functionals, and a hybrid too can misplace such a shell. That near the valence-band top, and at so high a charge, (+3/+2) may not lie in the gap at all, given the error of the correction for the cell's size.", "HSE06 often makes so wide a gap too narrow, by a few tenths of an eV or, in the widest, by over 2 eV, so levels may lie further from one edge or both than is given, and one just inside the true gap may be missed."], "on DD-RSH-CAM": ["Our DFT code then relaxed the perfect cell and 21 of the defect's structures in DD-RSH-CAM, on the same lattice. The perfect cell's atoms hardly moved. The valence-band top and the gap of 4.02 eV are DD-RSH-CAM's by our DFT code for the crystal's own cell, whose atoms were relaxed likewise, but on a k-mesh and with its symmetry kept. That narrowed the gap by 0.01 eV. DD-RSH-CAM's share of exact exchange falls from 100% at short range to 15% at long range, which is the inverse of the crystal's electronic permittivity, and is half way between at 0.3 Å.", "At each structure's end our DFT code searched for a lower electronic state, with the net spin free. The atoms were held in that search, so it can miss a state that is lower only once they have moved. At a charge of −1 the state that counts is that search's, with three unpaired electrons, and lies 0.36 eV below the state with one unpaired electron from which the search began, which is part of its gain on relaxing.", "At a charge of −1 the defect was also relaxed from the structure and spin that it has in HSE06, which gave no clearly lower state that it holds tightly.", "With r²SCAN, VASP also relaxed the states that are stable or nearly so in a larger supercell, of 315 atoms whose images lie 13.3 Å apart, and corrected them likewise. That changed their energies by −0.08 eV at +3, −0.05 eV at +2, −0.01 eV at +1, +0.04 eV at 0, +0.06 eV at −1, +0.02 eV at −2 and −0.03 eV at −3. DD-RSH-CAM wasn't run in that cell, and its energies at those charges are given the same changes. Any other charge takes the change of the nearest one that was repeated, or of that one's earlier structure where the larger cell chose another.", "As the Fermi level rises through the gap, the defect's charge goes from +3 to +2, then +1, then −1, then −2, then −3. (+3/+2) lies 0.02 eV above the valence-band top and 3.99 eV below the conduction-band bottom. (+2/+1) lies 1.34 eV above the valence-band top and 2.67 eV below the conduction-band bottom. (+1/−1) lies 2.73 eV above the valence-band top and 1.28 eV below the conduction-band bottom. It takes more than one electron at once, but there the charge 0 lies 0.06 eV higher, so near that a negative U isn't shown. (−1/−2) lies 3.85 eV above the valence-band top and 0.17 eV below the conduction-band bottom. (−2/−3) lies 3.93 eV above the valence-band top and 0.09 eV below the conduction-band bottom.", "Counting from the valence-band top, the study from r²SCAN's energies, in HSE06's gap of 3.8 eV, has (+3/+2) at 0.24 eV; (+2/+1) at 1.21 eV; (+1/0) at 1.69 eV; (0/−1) at 2.93 eV; (−1/−2) at 3.28 eV. That puts (+3/+2) 3.56 eV, (+2/+1) 2.59 eV, (+1/0) 2.11 eV, (0/−1) 0.87 eV and (−1/−2) 0.52 eV below HSE06's conduction-band bottom.", "At a charge of +3, with three unpaired electrons and 82% of the atoms' spin on one Cr, it has 2 C at 2.02 to 2.11 Å and 9 B at 2.05 to 2.41 Å. At a charge of +2, with four unpaired electrons and 74% of the atoms' spin on one Cr, it has 2 C at 2.04 to 2.14 Å and 9 B at 2.07 to 2.40 Å. At a charge of +1, with five unpaired electrons and 67% of the atoms' spin on one Cr, it has 9 B at 2.05 to 2.30 Å and 2 C at 2.07 to 2.21 Å. At a charge of −1, with three unpaired electrons and 78% of the atoms' spin on one Cr, it has 9 B at 1.96 to 2.30 Å and 3 C at 1.98 to 2.37 Å. At a charge of −2, it has 10 B at 1.91 to 2.22 Å and 2 C at 2.13 to 2.25 Å.", "At a charge of −4 it can rearrange, but the best such structure that was found misses being stable by 0.31 eV where it comes nearest: it has 9 B at 1.94 to 2.33 Å and 3 C at 2.07 to 2.24 Å, and one C atom has moved 0.8 Å off its site.", "In DD-RSH-CAM some of the charge is in a band at a charge of +6 and +5, so those are left out.", "The defect's own relaxation in DD-RSH-CAM gained 0.02 eV at +4, 0.02 eV at +3, 0.03 eV at +2, 0.02 eV at +1, 0.02 eV at 0, 0.38 eV at −1, 0.02 eV at −2, 0.03 eV at −3 and 0.05 eV at −4.", "At a charge of +2 the defect can capture an electron from the conduction-band bottom, which frees 2.67 eV. The atoms then move, by 0.8 amu^½ Å in mass-weighted distance, and give 0.19 eV to phonons, so the emission peaks at 2.48 eV. Of that relaxation, 0.03 eV is the correction for the cell's size, mostly for the ions' polarisation beyond it. The motion and its forces are only those within the cell. By the forces that set off that motion, the phonons' mean energy is 88 meV, and so the Huang–Rhys factor is 2.1. That makes the band 0.30 eV wide at half its height in the cold, and 0.31 eV at 300 K. The two states' parabolas cross 8.2 eV up, which is the classical barrier to capture without light. Any error in DD-RSH-CAM's gap passes into these energies. Stiff modes rule the phonons' mean energy, so the Huang–Rhys factor is a lower bound. This isn't the light of a transition within Cr's own d or f shells, which wasn't calculated. This hybrid's light, as it's calculated here, wasn't checked against measurement.", "Where Cr has a partly filled d or f shell, its levels are less sure, since its starting structures and spins come from semilocal functionals, and a hybrid too can misplace such a shell. That near the valence-band top, and at so high a charge, (+3/+2) may not lie in the gap at all, given the error of the correction for the cell's size. That near the conduction-band bottom, and at so high a charge, (−1/−2) and (−2/−3) may not lie in the gap at all, given the error of the correction for the cell's size.", "The charge −2 is stable by only 0.04 eV, which is within this method's error, so it may not be stable at all."]}, "run_times": ["HSE06 single point, with a search for lower states, in our DFT code, 2 runs (120 to 121 atoms): 161 to 1,531 s each on 8 vCPUs (AMD EPYC, Intel Xeon).", "HSE06 relaxation, with a search for lower states, in our DFT code, 22 runs (120 to 121 atoms): 82 to 3,392 s each on 8 vCPUs (AMD EPYC, Intel Xeon).", "HSE06 band edges of the host in our DFT code (15 atoms): 17 s on 16 vCPUs (AMD EPYC).", "HSE06 relaxation of the host's own cell in our DFT code (15 atoms): 28 s on 8 vCPUs (AMD EPYC).", "HSE06 band edges of the host in our DFT code (15 atoms): 174 s on 8 vCPUs (Intel Xeon).", "DD-RSH-CAM single point, with a search for lower states, in our DFT code, 2 runs (120 to 121 atoms): 174 to 360 s each on 8 vCPUs (AMD EPYC, Intel Xeon).", "DD-RSH-CAM relaxation, with a search for lower states, in our DFT code, 22 runs (120 to 121 atoms): 95 to 3,602 s each on 8 vCPUs (AMD EPYC, Intel Xeon).", "DD-RSH-CAM band edges of the host in our DFT code (15 atoms): 22 s on 16 vCPUs (AMD EPYC).", "DD-RSH-CAM relaxation of the host's own cell in our DFT code (15 atoms): 44 s on 8 vCPUs (AMD EPYC).", "DD-RSH-CAM band edges of the host in our DFT code (15 atoms): 63 s on 8 vCPUs (AMD EPYC).", "HSE06 single point of a reference in our DFT code (2 atoms): 29 s on 8 vCPUs (AMD EPYC).", "r²SCAN single point, with a search for lower states, in our DFT code, 7 runs (120 to 121 atoms): 82 to 333 s each on 8 vCPUs (AMD EPYC, Intel Xeon).", "r²SCAN single point of a reference in our DFT code (2 atoms): 8 s on 8 vCPUs (AMD EPYC).", "G₀W₀ of the host in our DFT code (15 atoms): 19 s on 16 vCPUs (AMD EPYC).", "G₀W₀ of a doped supercell in our DFT code, 2 runs (121 atoms): 137 to 139 s each on 16 vCPUs (Intel Xeon)."]}